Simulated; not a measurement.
{"formula": "V2Fe3Al", "space_group": "Cmmm", "property": "relaxed structure and formation energy", "method": {"name": "r²SCAN", "program": "dft", "known_error": "On magnetic metals in our tests, it missed measured formation enthalpies by 0.08 eV per atom and volumes by 2% on average. Its competing phases and elements may have used any of our builds. Put on one zero, their energies agreed within 0.13 meV per atom in nine of ten, but about one magnetic run in fifty ended in another state."}, "notes": ["A learned potential took the relaxation's first steps, and DFT finished it. No distortion of lower symmetry was looked for, except any that an order of spins or orbitals brings, so the crystal may be unstable against one.", "The hull is built from a list of measured and predicted phases of these elements, in the same method. Most of those were relaxed by a learned potential and then loosely by DFT, which in a few left the potential's cell as it was.", "In our tests the cohesive energies of 22 transition metals missed by 0.4 eV per atom on average, and a compound carries its elements' errors in proportion.", "The states at the Fermi level are averaged over about 0.1 eV.", "A label such as Fe1 counts that element's sites, in the structure's order.", "The formation energy is relative to bcc V, ferromagnetic bcc Fe and fcc Al.", "Our list of phases has no other structure of this formula, so none was compared.", "r²SCAN puts the magnetic metals Cr, Fe and Co too low in energy beside many of their compounds, so one that has been made can seem unstable, most of all where that element is among its competing phases. In our tests, the formation energies of CoSb, Co₂P, Zr₂Co, HfCo₂, FeGe, FeSi and Cr₃Si lay about 0.1 to 0.2 eV per atom above measured ones, but those of Pt's alloys with Cr or Fe (CrPt₃, FePt, FePt₃ and Fe₃Pt) lay about as far below.", "r²SCAN can give a metal moments that are too large, or that the real one lacks, and can choose the wrong order."], "structure": {"cell": {"a": 4.127, "b": 12.239, "c": 2.845}, "sites": [["V", "4i", 0, 0.3362, 0], ["Fe", "2c", 0.5, 0, 0.5], ["Fe", "4j", 0, 0.1728, 0.5], ["Al", "2a", 0, 0, 0]], "relaxed_in": "r²SCAN", "before_relaxation": {"source": "a calculated one from the Alexandria database", "space_group": "Cmmm", "cell": {"a": 4.05, "b": 12.04, "c": 2.876}, "sites": [["V", "4i", 0, 0.3357, 0], ["Fe", "2c", 0.5, 0, 0.5], ["Fe", "4j", 0, 0.1709, 0.5], ["Al", "2a", 0, 0, 0]]}}, "values": {"formation_energy_eV_per_atom": -0.133, "energy_above_hull_meV_per_atom": 86, "cohesive_energy_eV_per_atom": 4.62, "band_gap_eV": 0.0, "states_at_fermi_level_per_eV_per_atom": 0.63, "unenhanced_sommerfeld_coefficient_mJ_per_K2_per_mol_of_atoms": 1.49, "density_g_per_cm3": 6.85, "volume_Å3_per_atom": 11.97, "magnetic_order": "antiferromagnetic", "kind_of_order_is_decided_in_this_method": true, "net_moment_μB_per_formula_unit": 0.0, "dimensions_of_bonding": 3, "is_polar": false, "nearest_neighbours_Å": {"V–Fe": 2.45, "Fe–Al": 2.51}, "neighbours": {"V": "8 Fe (2 at 2.45, 2 at 2.46 and 4 at 2.51 Å), 4 V (2 at 2.84 and 2 at 2.95 Å) and 2 Al at 2.88 Å", "Fe1": "4 V at 2.46 Å, 4 Al at 2.51 Å and 2 Fe at 2.84 Å", "Fe2": "6 V (2 at 2.45 and 4 at 2.51 Å), 2 Al at 2.55 Å and 4 Fe (2 at 2.80 and 2 at 2.84 Å)", "Al": "8 Fe (4 at 2.51 and 4 at 2.55 Å), 2 Al at 2.84 Å and 4 V at 2.88 Å"}, "lowest_mixture_of_other_formulas": [{"formula": "Fe2VAl", "space_group": "Fm-3m", "share_of_atoms": 0.556, "formation_energy_eV_per_atom": -0.264, "structure_is_from": "the Materials Project"}, {"formula": "VFe2", "space_group": "I4/mmm", "share_of_atoms": 0.333, "formation_energy_eV_per_atom": -0.127, "structure_is_by_analogy": true}, {"formula": "V3Al", "space_group": "Fm-3m", "share_of_atoms": 0.111, "formation_energy_eV_per_atom": -0.278, "structure_is_from": "our own calculations"}], "energy_above_that_mixture_meV_per_atom": 86}, "run_times": {"relaxation_and_ground_state": ["The learned potential PET-OMat, first guess at the structure, which DFT may not use (6 atoms): 11 s on 4 vCPUs (AMD EPYC).", "r²SCAN single point, 4 runs (6 atoms, spin-polarised): from 78 s (640 k-points, light settings) to 1.9 min (120 k-points) on 4 vCPUs (Intel Xeon), summing to 6.0 min.", "r²SCAN relaxation, 4 runs (spin-polarised): from 12 s (6 atoms, 486 k-points, 7 steps) to 21 s (12 atoms, 270 k-points, 9 steps) on 16 vCPUs (AMD EPYC), summing to 62 s.", "r²SCAN single point, 21 runs (6 atoms): from 12 s (640 k-points, light settings) to 78 s (640 k-points, spin-polarised, light settings) on 4 vCPUs (Intel Xeon), summing to 13 min.", "r²SCAN single point, 26 runs (12 atoms, spin-polarised): from 5 s (320 k-points, light settings) to 52 s (336 k-points, light settings) on 16 vCPUs, summing to 6.8 min.", "r²SCAN single point with band energies (12 atoms, 576 k-points, bands at 256 k-points, spin-polarised): 32 s on 16 vCPUs (AMD EPYC).", "Together these used 3.5 vCPU-hours."]}}